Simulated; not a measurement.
{"material": "amorphous Hf₀.₈Sr₀.₂O₁.₃₁N₀.₃₃ on 4H-SiC", "family": "amorphous insulators on GaN and silicon carbide", "design": {"channel": "4H-SiC", "host": "Hf", "guest": "Sr", "share": 0.2, "nitrogen": 0.2}, "what": "one cell of amorphous Hf₀.₈Sr₀.₂O₁.₃₁N₀.₃₃", "formula": "Hf32Sr8N14O51", "method": "Quenched from the melt with the learned potential PET-MAD, which also gave the vibrations, and relaxed with its cell in r²SCAN (our DFT code). The gap with vibrations is from one snapshot, so its difference from the gap at rest is noisy. A gap is at Γ. It passes over one filled level for every 20 anions, and up to as many empty ones that are spread over fewer than ten atoms. The optical permittivity is from r²SCAN in VASP.", "check_against_measurements": {"summary": "Barriers for holes were compared with 18 photoemission values from three groups, mostly of simple oxides on GaN. A change of insulator within one group's values was 0.63 eV off, against 1.03 eV for predicting no change, but among the metal oxides alone it was hardly better than predicting no change. Barriers for electrons failed the same check (1.6 eV off, no better than no change), and oxynitrides, the interface's own dipole and the other properties are unchecked.", "properties": {"barrier for holes": {"bar": "missed, with an error in a change of 0.63 eV, where 0.5 was allowed and predicting no change gives 1.03", "least_change_taken_as_resolved": "0.65 eV"}}, "failed": {"barrier for electrons": "an error in a change of 1.63 eV, against a bar of 0.50 and 1.60 for predicting no change"}}, "known_limit": "Against 12 measured cases on GaN and SiC, ten of this method's conduction edges were within about 0.8 eV, as often high as low. MgO's was about 3 eV too low, and that of an oxide of Al and Ti 1.5 eV too high. So a change in the barrier for electrons between insulators was no better than predicting none.", "caveats": ["By our own rule, a cell is partly crystallised if its cations' strongest Bragg peak is over half a perfect crystal's. Glassy ones have 0.15 to 0.4 of it, and some lie between.", "The hybrid's gaps of these glasses can miss those of real films by about 2 eV either way. Silica's is 9.9 eV against a measured 8.9 (Afanas'ev and Stesmans, 2000), and MgO's barriers on GaN are 2.3 eV for holes and 0.1 for electrons, against a measured 1.2 and 2.8 (Supardan and colleagues, 2019)."], "quench_ps": 13.8, "partly_crystallised": false, "density_g_cm3": 8.286, "optical_permittivity_zz": 4.433, "gap_ev": {"r2scan": 3.271, "hse06": 4.088, "dielectric_dependent_pbe0": 4.637, "dielectric_dependent_pbe0_with_vibrations": 4.336}, "cations": {"Hf": {"anions_around": 6.0, "median_bond_angstrom": 2.102}, "Sr": {"anions_around": 7.25, "median_bond_angstrom": 2.681}}, "largest_force_left_ev_angstrom": 0.037, "structure_from_learned_potential": {"lattice_angstrom": [[11.408, 0.0, 0.0], [0.0, 11.408, 0.0], [0.0, 0.0, 11.408]], "sites_fractional": [["Hf", 0.3228, 0.2238, 0.811], ["N", 0.9934, 0.5684, 0.1868], ["Hf", 0.0585, 0.8989, 0.4532], ["Sr", 0.0475, 0.3582, 0.741], ["Hf", 0.0417, 0.0534, 0.7044], ["Sr", 0.366, 0.9395, 0.7113], ["O", 0.4307, 0.8194, 0.5493], ["Hf", 0.5401, 0.6722, 0.569], ["Sr", 0.7261, 0.1559, 0.6447], ["O", 0.7735, 0.5879, 0.8489], ["Hf", 0.7916, 0.7617, 0.3289], ["O", 0.2803, 0.716, 0.7096], ["N", 0.4089, 0.5977, 0.4828], ["O", 0.1801, 0.8256, 0.1295], ["O", 0.9655, 0.7082, 0.7504], ["O", 0.3162, 0.0112, 0.1161], ["O", 0.8707, 0.2568, 0.5306], ["Hf", 0.3149, 0.5361, 0.7347], ["N", 0.1464, 0.878, 0.6036], ["N", 0.5024, 0.2309, 0.7533], ["Sr", 0.5752, 0.6297, 0.9352], ["Hf", 0.8758, 0.9221, 0.1228], ["O", 0.7314, 0.6122, 0.2754], ["Hf", 0.5551, 0.3919, 0.6929], ["Hf", 0.1723, 0.9851, 0.9955], ["O", 0.2919, 0.734, 0.3214], ["Hf", 0.7872, 0.4027, 0.5308], ["O", 0.6867, 0.5635, 0.5795], ["O", 0.5847, 0.4309, 0.8702], ["O", 0.4328, 0.3901, 0.3569], ["O", 0.8957, 0.4746, 0.4013], ["N", 0.6985, 0.3499, 0.2726], ["Sr", 0.9269, 0.2047, 0.0128], ["O", 0.1987, 0.9753, 0.3665], ["Hf", 0.3092, 0.4305, 0.47], ["N", 0.1858, 0.5463, 0.5884], ["Sr", 0.8877, 0.1655, 0.3491], ["Hf", 0.1116, 0.4311, 0.2024], ["Hf", 0.7642, 0.4143, 0.8884], ["O", 0.4878, 0.4836, 0.0984], ["O", 0.5584, 0.0522, 0.0598], ["O", 0.3935, 0.0601, 0.5209], ["Hf", 0.0349, 0.5615, 0.4857], ["Hf", 0.3178, 0.8938, 0.2574], ["O", 0.7013, 0.2633, 0.9894], ["Hf", 0.8231, 0.6296, 0.6825], ["O", 0.7509, 0.3696, 0.7181], ["N", 0.6371, 0.0977, 0.3868], ["Hf", 0.8347, 0.4731, 0.2313], ["O", 0.4243, 0.7733, 0.0965], ["O", 0.5014, 0.2243, 0.1999], ["O", 0.3774, 0.3985, 0.6322], ["O", 0.0925, 0.9419, 0.8393], ["Hf", 0.2713, 0.7075, 0.0157], ["Hf", 0.4612, 0.9187, 0.9972], ["O", 0.6527, 0.7952, 0.4509], ["O", 0.8441, 0.854, 0.9636], ["N", 0.7236, 0.8653, 0.2073], ["O", 0.4347, 0.2772, 0.9854], ["O", 0.0254, 0.0186, 0.0789], ["Hf", 0.5719, 0.1645, 0.9011], ["O", 0.4246, 0.0581, 0.8824], ["O", 0.1537, 0.4838, 0.3626], ["O", 0.0478, 0.076, 0.5191], ["Hf", 0.2277, 0.1171, 0.5126], ["Hf", 0.6098, 0.3571, 0.1145], ["N", 0.6202, 0.3306, 0.5328], ["O", 0.9674, 0.3275, 0.2003], ["O", 0.1307, 0.6994, 0.915], ["O", 0.966, 0.1727, 0.7937], ["O", 0.7435, 0.4769, 0.0691], ["Hf", 0.7431, 0.9005, 0.8309], ["N", 0.2115, 0.1412, 0.6925], ["Hf", 0.118, 0.7818, 0.7585], ["Hf", 0.1095, 0.6962, 0.2405], ["O", 0.8703, 0.9582, 0.6955], ["Hf", 0.2692, 0.7138, 0.5161], ["N", 0.2611, 0.3936, 0.8462], ["Hf", 0.3555, 0.1858, 0.1088], ["O", 0.8794, 0.9312, 0.4274], ["O", 0.9369, 0.4048, 0.9169], ["O", 0.3629, 0.5951, 0.9126], ["Hf", 0.5715, 0.2736, 0.3742], ["O", 0.8057, 0.0794, 0.1608], ["O", 0.2485, 0.3215, 0.1333], ["Hf", 0.5283, 0.9664, 0.4634], ["O", 0.9288, 0.4975, 0.6226], ["O", 0.5814, 0.848, 0.8942], ["O", 0.2259, 0.1486, 0.9611], ["N", 0.2269, 0.5628, 0.1179], ["Sr", 0.4763, 0.6144, 0.269], ["O", 0.6366, 0.9687, 0.6099], ["N", 0.4827, 0.9328, 0.2913], ["Hf", 0.7803, 0.8748, 0.5646], ["O", 0.2277, 0.2723, 0.4509], ["O", 0.8682, 0.7176, 0.5207], ["Hf", 0.6342, 0.0209, 0.2219], ["O", 0.7035, 0.0666, 0.8439], ["O", 0.3019, 0.8695, 0.9208], ["N", 0.0932, 0.7187, 0.4216], ["Sr", 0.9458, 0.6245, 0.97], ["O", 0.7144, 0.7729, 0.7044], ["O", 0.4921, 0.5813, 0.7155], ["Hf", 0.3303, 0.4452, 0.0118], ["O", 0.9584, 0.8076, 0.2367]]}, "structure_after_r2scan": {"lattice_angstrom": [[10.975, 0.027, -0.105], [0.027, 11.667, 0.057], [-0.105, 0.057, 11.621]], "sites_fractional": [["Hf", 0.3201, 0.2213, 0.814], ["N", 0.9904, 0.571, 0.1918], ["Hf", 0.0635, 0.9028, 0.4546], ["Sr", 0.0383, 0.3444, 0.7336], ["Hf", 0.0391, 0.0525, 0.702], ["Sr", 0.3799, 0.9344, 0.7152], ["O", 0.4315, 0.8159, 0.5522], ["Hf", 0.5435, 0.6702, 0.5702], ["Sr", 0.7218, 0.1524, 0.6375], ["O", 0.7765, 0.5808, 0.8573], ["Hf", 0.7827, 0.774, 0.313], ["O", 0.2787, 0.7139, 0.7151], ["N", 0.4114, 0.5974, 0.4808], ["O", 0.1864, 0.8259, 0.1313], ["O", 0.973, 0.693, 0.7584], ["O", 0.3194, 0.0104, 0.1135], ["O", 0.8774, 0.2607, 0.5374], ["Hf", 0.3096, 0.5358, 0.7353], ["N", 0.1496, 0.8764, 0.6041], ["N", 0.5022, 0.2322, 0.7572], ["Sr", 0.5744, 0.6312, 0.9291], ["Hf", 0.8685, 0.928, 0.1126], ["O", 0.7248, 0.6215, 0.2653], ["Hf", 0.5518, 0.3898, 0.6952], ["Hf", 0.175, 0.9806, 0.9904], ["O", 0.2974, 0.7404, 0.3204], ["Hf", 0.7869, 0.4029, 0.5339], ["O", 0.6894, 0.5597, 0.5799], ["O", 0.579, 0.4326, 0.8703], ["O", 0.4254, 0.3944, 0.3524], ["O", 0.8885, 0.4778, 0.4045], ["N", 0.6935, 0.3515, 0.2741], ["Sr", 0.9434, 0.2095, 0.0195], ["O", 0.2009, 0.9817, 0.3666], ["Hf", 0.3059, 0.4373, 0.4716], ["N", 0.1843, 0.5564, 0.5844], ["Sr", 0.8903, 0.1796, 0.3513], ["Hf", 0.1159, 0.4364, 0.2092], ["Hf", 0.7629, 0.4092, 0.8914], ["O", 0.4866, 0.4788, 0.0969], ["O", 0.5638, 0.0554, 0.0575], ["O", 0.3964, 0.0564, 0.5282], ["Hf", 0.0225, 0.5756, 0.4877], ["Hf", 0.3146, 0.8992, 0.2588], ["O", 0.7052, 0.2611, 0.9888], ["Hf", 0.8252, 0.6171, 0.6937], ["O", 0.7524, 0.372, 0.7218], ["N", 0.6402, 0.1032, 0.3945], ["Hf", 0.8292, 0.4797, 0.2339], ["O", 0.4413, 0.7679, 0.0904], ["O", 0.5001, 0.2132, 0.2046], ["O", 0.3723, 0.4034, 0.6333], ["O", 0.1004, 0.9475, 0.8322], ["Hf", 0.2772, 0.7082, 0.0186], ["Hf", 0.4695, 0.917, 0.0009], ["O", 0.6549, 0.7921, 0.4489], ["O", 0.8336, 0.8613, 0.9575], ["N", 0.7112, 0.8775, 0.1995], ["O", 0.4386, 0.2758, 0.9911], ["O", 0.0249, 0.0146, 0.071], ["Hf", 0.5774, 0.1589, 0.9018], ["O", 0.4214, 0.0608, 0.8846], ["O", 0.154, 0.4915, 0.3655], ["O", 0.0439, 0.074, 0.5176], ["Hf", 0.2285, 0.1226, 0.5161], ["Hf", 0.607, 0.351, 0.1125], ["N", 0.6153, 0.3299, 0.5351], ["O", 0.9683, 0.3347, 0.2064], ["O", 0.1261, 0.7268, 0.9265], ["O", 0.9559, 0.1637, 0.7898], ["O", 0.7437, 0.4675, 0.0708], ["Hf", 0.7396, 0.9001, 0.818], ["N", 0.2093, 0.1456, 0.6909], ["Hf", 0.119, 0.7853, 0.7613], ["Hf", 0.1057, 0.7019, 0.2397], ["O", 0.8778, 0.9442, 0.6913], ["Hf", 0.269, 0.715, 0.5156], ["N", 0.2586, 0.3911, 0.8438], ["Hf", 0.3485, 0.1852, 0.1039], ["O", 0.8769, 0.9098, 0.4238], ["O", 0.9437, 0.3976, 0.9166], ["O", 0.3548, 0.5927, 0.9117], ["Hf", 0.566, 0.2781, 0.3759], ["O", 0.8097, 0.0838, 0.1679], ["O", 0.2426, 0.3224, 0.1289], ["Hf", 0.5325, 0.9678, 0.4643], ["O", 0.9317, 0.4932, 0.6244], ["O", 0.5741, 0.8516, 0.8807], ["O", 0.2182, 0.1483, 0.9625], ["N", 0.2247, 0.563, 0.113], ["Sr", 0.4769, 0.6063, 0.2671], ["O", 0.6432, 0.9583, 0.6128], ["N", 0.4833, 0.9436, 0.2946], ["Hf", 0.7873, 0.8551, 0.5645], ["O", 0.2305, 0.2748, 0.4555], ["O", 0.884, 0.7041, 0.5391], ["Hf", 0.63, 0.0389, 0.2263], ["O", 0.7049, 0.0638, 0.8347], ["O", 0.3099, 0.8681, 0.9237], ["N", 0.0919, 0.7268, 0.4149], ["Sr", 0.9606, 0.6087, 0.9719], ["O", 0.7129, 0.761, 0.7028], ["O", 0.4913, 0.5814, 0.7146], ["Hf", 0.3262, 0.4446, 0.0079], ["O", 0.95, 0.8086, 0.2193]]}, "run_times": ["r²SCAN and HSE06 on the channel's crystal in our DFT code (8 atoms): 8 s on 16 vCPUs (Intel Xeon).", "melt, quench and vibrations of the glass with PET-MAD, 6 runs (105 atoms): 1,721 to 2,619 s each on 4 vCPUs (AMD EPYC).", "r²SCAN relaxation of the glass in our DFT code, 6 runs (105 atoms): 203 to 1,195 s each on 16 vCPUs (AMD EPYC, Intel Xeon).", "levels of the glass in our DFT code, once with HSE06 and twice with dielectric-dependent PBE0, 6 runs (105 atoms): 638 to 1,924 s each on 16 vCPUs (AMD EPYC, Intel Xeon).", "melt and quench of the insulator on the channel with PET-MAD, 10 runs (274 atoms): 914 to 1,472 s each on 16 vCPUs (AMD EPYC, Intel Xeon).", "r²SCAN relaxation of the stack in our DFT code, 10 runs (370 atoms): 238 to 1,042 s each on 16 vCPUs (AMD EPYC, Intel Xeon)."]}